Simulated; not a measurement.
{"formula": "Cd2SiO4", "space_group": "Fddd", "property": "Seebeck coefficient against doping and temperature", "of": {"carriers": "holes"}, "method": {"name": "Boltzmann equation at a constant relaxation time, on HSE06's bands with spin–orbit coupling, as our own script fitted them to its levels and r²SCAN's", "program": "The DFT code and BoltzTraP2 26.3.1", "known_error": "In our only tests with gaps over 1 eV in r²SCAN, on three oxides and TiCoSb, whose gaps reach 2.2 eV, it fell short of all 14 measured coefficients, typically by a third."}, "notes": ["BoltzTraP2 interpolated the bands from 164 k-points that symmetry leaves distinct, and misses further points near the edges by about 3 meV.", "Each mass is that of one parabolic band with as many holes and the same conductivity or Seebeck coefficient.", "The values without an axis are for grains of all orientations side by side.", "While one sign of carrier conducts, the coefficient depends on how the relaxation time changes with energy, and not on its length. The second set of values has scattering in proportion to the density of states, which in doped crystals missed measurements by more, nearly always falling short, and sometimes had the wrong sign.", "Doping only moves the Fermi level in the static crystal's bands, which is crude at 10²¹ per cm³. Phonon drag and polarons are left out, and whether the crystal can be so doped or so heated isn't calculated.", "The remaining notes are on the crystal's structure and ground state.", "The gap of an oxide of Zn, Cd, In or tetravalent Sn in r²SCAN is often half the real one."], "caution": "Some of these results are doubtful; see the notes after them.", "structure": {"origin_choice": 2, "cell": {"a": 6.013, "b": 9.815, "c": 11.871}, "sites": [["Cd", "16f", 0.125, 0.4407, 0.125], ["Si", "8a", 0.125, 0.125, 0.125], ["O", "32h", 0.0306, 0.2709, 0.4488]], "relaxed_in": "r²SCAN", "starting_structure": "a calculated one from the Materials Project"}, "values": {"net_doping_per_cm3": [1e+18, 1e+19, 1e+20, 1e+21], "seebeck_coefficient_microvolt_per_K": {"300 K": [672, 474, 286, 154], "600 K": [818, 620, 424, 239], "900 K": [871, 673, 475, 280]}, "seebeck_coefficient_with_scattering_by_density_of_states_microvolt_per_K": {"300 K": [572, 374, 182, 32], "600 K": [708, 510, 314, 141], "900 K": [796, 597, 400, 217]}, "seebeck_coefficient_by_axis_microvolt_per_K": {"a": {"300 K": [661, 463, 274, 144], "600 K": [803, 605, 408, 224], "900 K": [858, 659, 462, 268]}, "b": {"300 K": [687, 490, 301, 160], "600 K": [828, 630, 433, 247], "900 K": [873, 675, 477, 281]}, "c": {"300 K": [673, 476, 287, 160], "600 K": [827, 629, 433, 249], "900 K": [884, 686, 488, 294]}}, "conductivity_over_relaxation_time_1e18_per_ohm_m_s": {"300 K": [0.0099, 0.098, 0.93, 6.8], "600 K": [0.0061, 0.061, 0.61, 5.6], "900 K": [0.005, 0.05, 0.5, 4.8]}, "conductivity_over_relaxation_time_by_axis_1e18_per_ohm_m_s": {"a": {"300 K": [0.013, 0.12, 1.2, 8.0], "600 K": [0.007, 0.07, 0.69, 6.1], "900 K": [0.0053, 0.053, 0.53, 5.0]}, "b": {"300 K": [0.0084, 0.084, 0.81, 6.5], "600 K": [0.0058, 0.058, 0.58, 5.4], "900 K": [0.0049, 0.049, 0.49, 4.7]}, "c": {"300 K": [0.0087, 0.086, 0.82, 6.0], "600 K": [0.0056, 0.056, 0.56, 5.2], "900 K": [0.0048, 0.048, 0.48, 4.7]}}, "fermi_level_below_the_valence_band_top_eV": {"300 K": [-0.14, -0.08, -0.01, 0.06], "600 K": [-0.35, -0.24, -0.12, 0.01], "900 K": [-0.6, -0.42, -0.24, -0.05]}, "conductivity_mass_in_electron_masses": {"300 K": [2.8, 2.9, 3.0, 4.1], "600 K": [4.6, 4.6, 4.6, 5.1], "900 K": [5.6, 5.6, 5.6, 5.9]}, "seebeck_mass_in_electron_masses": {"300 K": [4.0, 4.0, 4.2, 6.3], "600 K": [6.2, 6.2, 6.3, 6.7], "900 K": [6.2, 6.2, 6.2, 6.2]}, "highest_power_factor_over_relaxation_time_1e10_W_per_m_K2_s": {"300 K": 16, "600 K": 32, "900 K": 38}, "doping_at_that_power_factor_per_cm3": {"300 K": 1e+21, "600 K": 1e+21, "900 K": 1e+21}, "seebeck_coefficient_at_that_power_factor_microvolt_per_K": {"300 K": 154, "600 K": 239, "900 K": 280}, "gap_of_these_bands_eV": 3.21}, "ground_state": {"method": "r²SCAN", "program": "dft", "energy_above_hull_meV_per_atom": 0, "magnetic_order": "none"}, "notes_on_the_results": {"notes": ["The bands are r²SCAN's, corrected by a fit to HSE06's own levels at 38 k-points. Near the edges the fit misses a point that is left out of it by about 4 meV, on average.", "The bands have a gap of 3.21 eV, against a gap of 2.18 eV in r²SCAN with spin–orbit coupling.", "Within 0.3 eV of their top, the valence bands have maxima at a point near k = (0, 0, 0.64) (2 valleys) and at a point near k = (0, 0, 0.88) (one valley, 0.19 eV lower). Here k is in the reciprocal axes of the conventional cell. Valleys with a barrier of under 15 meV between them count as one.", "The highest power factor is sought among the dopings of 10¹⁷ to 10²¹ per cm³ that give the coefficient the carriers' own sign, and leave the Fermi level within 0.5 eV of the gap. At 300, 600 and 900 K it is still rising at one of those limits."]}, "run_times": {"this_property": ["r²SCAN+SOC single point with band energies, 6 runs (14 atoms, 63 k-points): from 9 s (bands at 9 k-points) to 20 s (bands at 65 k-points) on 16 vCPUs (AMD EPYC), summing to 77 s.", "Gaussian-process model of a hybrid's correction to the bands, 3 runs: 1 s each on 4 vCPUs (AMD EPYC), summing to 3 s.", "HSE06+SOC single point with band energies, 2 runs (14 atoms, 3×3×3 k-mesh, light settings): 87 s (bands at 18 k-points) and 93 s (bands at 12 k-points) on 16 vCPUs (AMD EPYC).", "BoltzTraP2, band interpolation and Boltzmann transport (14 atoms, 8 bands, 164 irreducible k-points): 4 s on 4 vCPUs (AMD EPYC).", "BoltzTraP2, band interpolation and search for valleys (14 atoms, 8 bands, 164 irreducible k-points): 2 s on 4 vCPUs (AMD EPYC).", "Together these used 69 vCPU-minutes."]}}